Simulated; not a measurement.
{"formula": "NbVMoRu", "space_group": "F-43m", "property": "orbital make-up of the electronic states", "method": {"name": "r²SCAN, with Löwdin's projections of the states", "program": "our DFT code", "known_error": "In our tests on 61 crystals, our DFT code and VASP agreed within 0.05 eV on a centre and 1 point on a share nine times in ten, but another choice of orbitals often changes a share by 10 to 60% of itself, and typically moves a centre by 0.1 eV, or by 0.3 for an early metal's d and 0.7 for a metal's p."}, "notes": ["Our DFT code projects the states on free atoms' orbitals, made orthogonal by Löwdin's method, and our own script averages over energy, so counts and shares are approximate.", "A shell's centre is the mean energy of the middle 80% of its filled states, over all its element's atoms, and its marks are the means around their 10% and 90% points. Its count includes its share of the bonds, so a formally empty shell has one too.", "Energies are from the Fermi level, and states are counted down to −12 eV, or −17 for Nb 4d, V 3d and Mo 4d. A shell may have gaps between its marks, so its centre is a mean and needn't be a level. Weight in a distant band can pull a mark far out, and the centre too.", "Densities of states are of both spins, and are converged to about 5%, except beside narrow peaks and in dips. Those at the Fermi level are averaged over about 0.1 eV, so beside a steep edge they take in its tail.", "The rest of the states lies in shells that aren't named, such as most elements' outer s, or in no orbital, as between the atoms. Most metals' empty p shells aren't projected on, so their neighbours' counts and shares take in part of that weight."], "values": {"filled_shells": {"Nb 4d": {"electrons_per_atom": 4.1, "centre_eV": -3.17, "lower_mark_eV": -4.9, "upper_mark_eV": -1.3}, "V 3d": {"electrons_per_atom": 3.7, "centre_eV": -2.36, "lower_mark_eV": -4.4, "upper_mark_eV": -0.9}, "Mo 4d": {"electrons_per_atom": 5.4, "centre_eV": -2.59, "lower_mark_eV": -4.7, "upper_mark_eV": -1.0}, "Ru 4d": {"electrons_per_atom": 7.2, "centre_eV": -3.38, "lower_mark_eV": -4.8, "upper_mark_eV": -1.4}}, "states_at_the_fermi_level_per_eV_per_atom": 0.38, "mean_states_per_eV_per_atom_in_ranges_from_the_fermi_level": {"−1.5 to 0 eV": 0.64, "−0.3 to 0 eV": 0.21, "0 to 0.3 eV": 0.79, "0 to 1.5 eV": 1.29}, "shares_at_the_fermi_level_percent": {"V 3d": 33, "Nb 4d": 20, "Mo 4d": 19, "Ru 4d": 14, "the rest": 15}, "states_at_the_fermi_level_per_eV_per_atom_of_its_element": {"Nb 4d": 0.3, "V 3d": 0.5, "Mo 4d": 0.29, "Ru 4d": 0.22}}, "structure": {"cell": {"a": 6.213}, "sites": [["Nb", "4a", 0, 0, 0], ["V", "4b", 0.5, 0.5, 0.5], ["Mo", "4c", 0.25, 0.25, 0.25], ["Ru", "4d", 0.75, 0.75, 0.75]], "relaxed_in": "r²SCAN", "starting_structure": "a calculated one from the Alexandria database"}, "ground_state": {"method": "r²SCAN", "program": "our DFT code", "energy_above_hull_meV_per_atom": 39, "magnetic_order": "none"}, "notes_on_the_results": {"notes": ["Within 1.5 eV of the Fermi level the density of states, per eV and atom and averaged over about 0.1 eV, is highest (2.59) at +0.80 eV. It stays above half of that from +0.48 to +1.13 eV. Within 1.5 eV of the Fermi level it is lowest (0.18) at −0.20 eV."]}, "run_times": {"this_property": ["Our DFT code, r²SCAN single point with density of states (4 atoms, 10×10×10 k-mesh, 18×18×18 k-mesh for the density of states): 20 s on 4 vCPUs (AMD EPYC)."]}}